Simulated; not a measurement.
{"material": "amorphous La₀.₇Si₀.₃O₁.₆₅ on 4H-SiC", "family": "amorphous insulators on GaN and silicon carbide", "design": {"channel": "4H-SiC", "host": "La", "guest": "Si", "share": 0.3, "nitrogen": 0}, "what": "one periodic stack of amorphous La₀.₇Si₀.₃O₁.₆₅ and 4H-SiC(0001), with two interfaces", "formula": "La24C120H24O68Si130", "method": "Quenched from the melt with the learned potential PET-MAD, and partly relaxed in r²SCAN with the channel's inner planes held. The barriers use this stack's line-up, HSE06 edges for the channel, and dielectric-dependent PBE0 edges for the vibrating glass. The channel is two mirrored halves, whose backs are capped with hydrogen and face each other across a gap.", "check_against_measurements": {"summary": "Barriers for holes were compared with 18 photoemission values from three groups, mostly of simple oxides on GaN. A change of insulator within one group's values was 0.63 eV off, against 1.03 eV for predicting no change, but among the metal oxides alone it was hardly better than predicting no change. Barriers for electrons failed the same check (1.6 eV off, no better than no change), and oxynitrides, the interface's own dipole and the other properties are unchecked.", "properties": {"barrier for holes": {"bar": "missed, with an error in a change of 0.63 eV, where 0.5 was allowed and predicting no change gives 1.03", "least_change_taken_as_resolved": "0.65 eV"}}, "failed": {"barrier for electrons": "an error in a change of 1.63 eV, against a bar of 0.50 and 1.60 for predicting no change"}}, "known_limit": "Against 12 measured cases on GaN and SiC, ten of this method's conduction edges were within about 0.8 eV, as often high as low. MgO's was about 3 eV too low, and that of an oxide of Al and Ti 1.5 eV too high. So a change in the barrier for electrons between insulators was no better than predicting none.", "caveats": ["By our own rule, a cell is partly crystallised if its cations' strongest Bragg peak is over half a perfect crystal's. Glassy ones have 0.15 to 0.4 of it, and some lie between.", "The hybrid's gaps of these glasses can miss those of real films by about 2 eV either way. Silica's is 9.9 eV against a measured 8.9 (Afanas'ev and Stesmans, 2000), and MgO's barriers on GaN are 2.3 eV for holes and 0.1 for electrons, against a measured 1.2 and 2.8 (Supardan and colleagues, 2019)."], "quench_ps": 13.8, "partly_crystallised": false, "strongest_bragg_peak_of_the_cations": 0.361, "barriers_ev": {"electrons": 1.878, "holes": 1.018}, "r2scan_gap_at_one_k_point_ev": 1.865, "largest_force_left_ev_angstrom": 0.05, "structure_from_learned_potential": {"lattice_angstrom": [[9.228, 5.328, 0.0], [-9.228, 5.328, 0.0], [0.0, 0.0, 46.507]], "sites_fractional": [["Si", 0.9999, 0.5009, 0.5903], ["Si", 0.1696, 0.8351, 0.5912], ["Si", 0.9953, 0.9944, 0.5893], ["Si", 0.1601, 0.3285, 0.5881], ["Si", 0.3359, 0.6649, 0.5907], ["Si", 0.3281, 0.1692, 0.5889], ["Si", 0.4963, 0.4974, 0.5865], ["Si", 0.6683, 0.8364, 0.5912], ["Si", 0.5022, 0.9971, 0.5893], ["Si", 0.6591, 0.3284, 0.5902], ["Si", 0.832, 0.663, 0.592], ["Si", 0.83, 0.1722, 0.589], ["C", 0.1688, 0.668, 0.577], ["C", 0.3342, 0.003, 0.577], ["C", 0.1618, 0.1633, 0.5753], ["C", 0.3282, 0.4961, 0.5754], ["C", 0.5004, 0.8304, 0.576], ["C", 0.496, 0.3308, 0.5752], ["C", 0.6676, 0.668, 0.5769], ["C", 0.8322, 0.0024, 0.5763], ["C", 0.6632, 0.1663, 0.5751], ["C", 0.8296, 0.4967, 0.5771], ["C", 0.9988, 0.829, 0.5767], ["C", 0.9991, 0.3352, 0.5754], ["Si", 0.1671, 0.6672, 0.5359], ["Si", 0.3334, 0.0006, 0.5357], ["Si", 0.1657, 0.1658, 0.5348], ["Si", 0.3326, 0.4996, 0.5349], ["Si", 0.5002, 0.8327, 0.5355], ["Si", 0.4994, 0.3328, 0.5348], ["Si", 0.6669, 0.6669, 0.5357], ["Si", 0.8326, 0.0002, 0.5356], ["Si", 0.6661, 0.1667, 0.535], ["Si", 0.8327, 0.4996, 0.536], ["Si", 0.9995, 0.8318, 0.5358], ["Si", 0.9999, 0.3339, 0.535], ["C", 0.1667, 0.5, 0.5217], ["C", 0.3333, 0.8333, 0.5217], ["C", 0.1667, 1.0, 0.5217], ["C", 0.3333, 0.3333, 0.5217], ["C", 0.5, 0.6667, 0.5217], ["C", 0.5, 0.1667, 0.5217], ["C", 0.6667, 0.5, 0.5217], ["C", 0.8333, 0.8333, 0.5217], ["C", 0.6667, 1.0, 0.5217], ["C", 0.8333, 0.3333, 0.5217], ["C", 0.0, 0.6667, 0.5217], ["C", 0.0, 0.1667, 0.5217], ["Si", 0.1667, 0.5, 0.481], ["Si", 0.3333, 0.8333, 0.481], ["Si", 0.1667, 1.0, 0.481], ["Si", 0.3333, 0.3333, 0.481], ["Si", 0.5, 0.6667, 0.481], ["Si", 0.5, 0.1667, 0.481], ["Si", 0.6667, 0.5, 0.481], ["Si", 0.8333, 0.8333, 0.481], ["Si", 0.6667, 1.0, 0.481], ["Si", 0.8333, 0.3333, 0.481], ["Si", 0.0, 0.6667, 0.481], ["Si", 0.0, 0.1667, 0.481], ["C", 0.1667, 0.6667, 0.4674], ["C", 0.3333, 0.0, 0.4674], ["C", 0.1667, 0.1667, 0.4674], ["C", 0.3333, 0.5, 0.4674], ["C", 0.5, 0.8333, 0.4674], ["C", 0.5, 0.3333, 0.4674], ["C", 0.6667, 0.6667, 0.4674], ["C", 0.8333, 0.0, 0.4674], ["C", 0.6667, 0.1667, 0.4674], ["C", 0.8333, 0.5, 0.4674], ["C", 0.0, 0.8333, 0.4674], ["C", 0.0, 0.3333, 0.4674], ["Si", 0.1667, 0.6667, 0.4268], ["Si", 0.3333, 0.0, 0.4268], ["Si", 0.1667, 0.1667, 0.4268], ["Si", 0.3333, 0.5, 0.4268], ["Si", 0.5, 0.8333, 0.4268], ["Si", 0.5, 0.3333, 0.4268], ["Si", 0.6667, 0.6667, 0.4268], ["Si", 0.8333, 0.0, 0.4268], ["Si", 0.6667, 0.1667, 0.4268], ["Si", 0.8333, 0.5, 0.4268], ["Si", 0.0, 0.8333, 0.4268], ["Si", 0.0, 0.3333, 0.4268], ["C", 1.0, 0.5, 0.4134], ["C", 0.1667, 0.8333, 0.4134], ["C", 0.0, 0.0, 0.4134], ["C", 0.1667, 0.3333, 0.4134], ["C", 0.3333, 0.6667, 0.4134], ["C", 0.3333, 0.1667, 0.4134], ["C", 0.5, 0.5, 0.4134], ["C", 0.6667, 0.8333, 0.4134], ["C", 0.5, 1.0, 0.4134], ["C", 0.6667, 0.3333, 0.4134], ["C", 0.8333, 0.6667, 0.4134], ["C", 0.8333, 0.1667, 0.4134], ["Si", 1.0, 0.5, 0.3727], ["Si", 0.1667, 0.8333, 0.3727], ["Si", 0.0, 0.0, 0.3727], ["Si", 0.1667, 0.3333, 0.3727], ["Si", 0.3333, 0.6667, 0.3727], ["Si", 0.3333, 0.1667, 0.3727], ["Si", 0.5, 0.5, 0.3727], ["Si", 0.6667, 0.8333, 0.3727], ["Si", 0.5, 1.0, 0.3727], ["Si", 0.6667, 0.3333, 0.3727], ["Si", 0.8333, 0.6667, 0.3727], ["Si", 0.8333, 0.1667, 0.3727], ["C", 0.1667, 0.6667, 0.3591], ["C", 0.3333, 0.0, 0.3591], ["C", 0.1667, 0.1667, 0.3591], ["C", 0.3333, 0.5, 0.3591], ["C", 0.5, 0.8333, 0.3591], ["C", 0.5, 0.3333, 0.3591], ["C", 0.6667, 0.6667, 0.3591], ["C", 0.8333, 0.0, 0.3591], ["C", 0.6667, 0.1667, 0.3591], ["C", 0.8333, 0.5, 0.3591], ["C", 0.0, 0.8333, 0.3591], ["C", 0.0, 0.3333, 0.3591], ["H", 0.1667, 0.6667, 0.3361], ["H", 0.3333, 0.0, 0.3361], ["H", 0.1667, 0.1667, 0.3361], ["H", 0.3333, 0.5, 0.3361], ["H", 0.5, 0.8333, 0.3361], ["H", 0.5, 0.3333, 0.3361], ["H", 0.6667, 0.6667, 0.3361], ["H", 0.8333, 0.0, 0.3361], ["H", 0.6667, 0.1667, 0.3361], ["H", 0.8333, 0.5, 0.3361], ["H", 0.0, 0.8333, 0.3361], ["H", 0.0, 0.3333, 0.3361], ["Si", 0.0019, 0.5007, 0.0019], ["Si", 0.1691, 0.8348, 0.001], ["Si", 0.0018, 1.0, 0.0006], ["Si", 0.1655, 0.335, 0.0001], ["Si", 0.3362, 0.669, 0.9979], ["Si", 0.3323, 0.1645, 0.9998], ["Si", 0.5045, 0.5051, 0.0015], ["Si", 0.6683, 0.8345, 0.0012], ["Si", 0.5048, 0.0005, 0.997], ["Si", 0.6672, 0.3334, 0.9969], ["Si", 0.8363, 0.6679, 0.003], ["Si", 0.8351, 0.1702, 0.0013], ["C", 0.1691, 0.6685, 0.0131], ["C", 0.3371, 0.0012, 0.0128], ["C", 0.1676, 0.1683, 0.0131], ["C", 0.3342, 0.5006, 0.0125], ["C", 0.5016, 0.8343, 0.0128], ["C", 0.4999, 0.3332, 0.0118], ["C", 0.6693, 0.6689, 0.0154], ["C", 0.8357, 0.002, 0.0129], ["C", 0.6673, 0.1685, 0.0126], ["C", 0.8331, 0.4988, 0.0133], ["C", 0.0027, 0.8351, 0.0145], ["C", 0.0019, 0.3346, 0.015], ["Si", 0.1675, 0.6673, 0.0541], ["Si", 0.3346, 0.0004, 0.0539], ["Si", 0.167, 0.1672, 0.0542], ["Si", 0.3334, 0.5003, 0.0539], ["Si", 0.5, 0.8337, 0.0537], ["Si", 0.4999, 0.3328, 0.0537], ["Si", 0.6667, 0.667, 0.0552], ["Si", 0.8336, 0.0004, 0.0543], ["Si", 0.6663, 0.167, 0.0535], ["Si", 0.8327, 0.4989, 0.0543], ["Si", 0.0007, 0.8338, 0.0549], ["Si", 0.0003, 0.3335, 0.0549], ["C", 0.1667, 0.5, 0.0676], ["C", 0.3333, 0.8333, 0.0676], ["C", 0.1667, 1.0, 0.0676], ["C", 0.3333, 0.3333, 0.0676], ["C", 0.5, 0.6667, 0.0676], ["C", 0.5, 0.1667, 0.0676], ["C", 0.6667, 0.5, 0.0676], ["C", 0.8333, 0.8333, 0.0676], ["C", 0.6667, 1.0, 0.0676], ["C", 0.8333, 0.3333, 0.0676], ["C", 0.0, 0.6667, 0.0676], ["C", 0.0, 0.1667, 0.0676], ["Si", 0.1667, 0.5, 0.1083], ["Si", 0.3333, 0.8333, 0.1083], ["Si", 0.1667, 1.0, 0.1083], ["Si", 0.3333, 0.3333, 0.1083], ["Si", 0.5, 0.6667, 0.1083], ["Si", 0.5, 0.1667, 0.1083], ["Si", 0.6667, 0.5, 0.1083], ["Si", 0.8333, 0.8333, 0.1083], ["Si", 0.6667, 1.0, 0.1083], ["Si", 0.8333, 0.3333, 0.1083], ["Si", 0.0, 0.6667, 0.1083], ["Si", 0.0, 0.1667, 0.1083], ["C", 0.1667, 0.6667, 0.1218], ["C", 0.3333, 0.0, 0.1218], ["C", 0.1667, 0.1667, 0.1218], ["C", 0.3333, 0.5, 0.1218], ["C", 0.5, 0.8333, 0.1218], ["C", 0.5, 0.3333, 0.1218], ["C", 0.6667, 0.6667, 0.1218], ["C", 0.8333, 0.0, 0.1218], ["C", 0.6667, 0.1667, 0.1218], ["C", 0.8333, 0.5, 0.1218], ["C", 0.0, 0.8333, 0.1218], ["C", 0.0, 0.3333, 0.1218], ["Si", 0.1667, 0.6667, 0.1624], ["Si", 0.3333, 0.0, 0.1624], ["Si", 0.1667, 0.1667, 0.1624], ["Si", 0.3333, 0.5, 0.1624], ["Si", 0.5, 0.8333, 0.1624], ["Si", 0.5, 0.3333, 0.1624], ["Si", 0.6667, 0.6667, 0.1624], ["Si", 0.8333, 0.0, 0.1624], ["Si", 0.6667, 0.1667, 0.1624], ["Si", 0.8333, 0.5, 0.1624], ["Si", 0.0, 0.8333, 0.1624], ["Si", 0.0, 0.3333, 0.1624], ["C", 1.0, 0.5, 0.1758], ["C", 0.1667, 0.8333, 0.1758], ["C", 0.0, 0.0, 0.1758], ["C", 0.1667, 0.3333, 0.1758], ["C", 0.3333, 0.6667, 0.1758], ["C", 0.3333, 0.1667, 0.1758], ["C", 0.5, 0.5, 0.1758], ["C", 0.6667, 0.8333, 0.1758], ["C", 0.5, 1.0, 0.1758], ["C", 0.6667, 0.3333, 0.1758], ["C", 0.8333, 0.6667, 0.1758], ["C", 0.8333, 0.1667, 0.1758], ["Si", 1.0, 0.5, 0.2166], ["Si", 0.1667, 0.8333, 0.2166], ["Si", 0.0, 0.0, 0.2166], ["Si", 0.1667, 0.3333, 0.2166], ["Si", 0.3333, 0.6667, 0.2166], ["Si", 0.3333, 0.1667, 0.2166], ["Si", 0.5, 0.5, 0.2166], ["Si", 0.6667, 0.8333, 0.2166], ["Si", 0.5, 1.0, 0.2166], ["Si", 0.6667, 0.3333, 0.2166], ["Si", 0.8333, 0.6667, 0.2166], ["Si", 0.8333, 0.1667, 0.2166], ["C", 0.1667, 0.6667, 0.2301], ["C", 0.3333, 0.0, 0.2301], ["C", 0.1667, 0.1667, 0.2301], ["C", 0.3333, 0.5, 0.2301], ["C", 0.5, 0.8333, 0.2301], ["C", 0.5, 0.3333, 0.2301], ["C", 0.6667, 0.6667, 0.2301], ["C", 0.8333, 0.0, 0.2301], ["C", 0.6667, 0.1667, 0.2301], ["C", 0.8333, 0.5, 0.2301], ["C", 0.0, 0.8333, 0.2301], ["C", 0.0, 0.3333, 0.2301], ["H", 0.1667, 0.6667, 0.2531], ["H", 0.3333, 0.0, 0.2531], ["H", 0.1667, 0.1667, 0.2531], ["H", 0.3333, 0.5, 0.2531], ["H", 0.5, 0.8333, 0.2531], ["H", 0.5, 0.3333, 0.2531], ["H", 0.6667, 0.6667, 0.2531], ["H", 0.8333, 0.0, 0.2531], ["H", 0.6667, 0.1667, 0.2531], ["H", 0.8333, 0.5, 0.2531], ["H", 0.0, 0.8333, 0.2531], ["H", 0.0, 0.3333, 0.2531], ["La", 0.175, 0.5331, 0.6607], ["O", 0.127, 0.1335, 0.6691], ["O", 0.6323, 0.3159, 0.6249], ["O", 0.1846, 0.8498, 0.6262], ["Si", 0.6879, 0.681, 0.9538], ["O", 0.6775, 0.5179, 0.6824], ["O", 0.3463, 0.6492, 0.6252], ["Si", 0.8627, 0.3157, 0.8437], ["O", 0.6636, 0.3367, 0.9621], ["O", 0.0029, 0.5012, 0.6251], ["O", 0.4856, 0.8722, 0.7216], ["O", 0.9542, 0.3396, 0.9195], ["Si", 0.2779, 0.0384, 0.8926], ["O", 0.0232, 0.6312, 0.6806], ["La", 0.794, 0.1926, 0.7214], ["O", 0.2547, 0.9569, 0.6915], ["La", 0.0419, 0.8458, 0.6622], ["O", 0.3779, 0.2914, 0.7376], ["O", 0.959, 0.0625, 0.8597], ["O", 0.7846, 0.9152, 0.7587], ["La", 0.4717, 0.3765, 0.9229], ["O", 0.1629, 0.8499, 0.9654], ["O", 0.6619, 0.3922, 0.9012], ["La", 0.1588, 0.2815, 0.8621], ["O", 0.1409, 0.334, 0.9644], ["O", 0.826, 0.2087, 0.8155], ["La", 0.9133, 0.578, 0.9197], ["O", 0.1448, 0.6834, 0.9044], ["O", 0.6811, 0.8396, 0.6262], ["La", 0.0541, 0.6572, 0.7288], ["O", 0.6815, 0.8206, 0.9658], ["La", 0.1562, 0.2558, 0.7179], ["O", 0.9964, 0.2558, 0.7528], ["Si", 0.8968, 0.9222, 0.733], ["O", 0.248, 0.6051, 0.7108], ["O", 0.8956, 0.661, 0.8753], ["La", 0.4431, 0.0853, 0.6565], ["O", 0.4614, 0.6443, 0.7472], ["La", 0.381, 0.7693, 0.9183], ["O", 0.4111, 0.5304, 0.8958], ["Si", 0.2588, 0.8911, 0.7916], ["O", 0.4251, 0.0449, 0.9047], ["Si", 0.2338, 0.253, 0.646], ["O", 0.5136, 0.6664, 0.6927], ["La", 0.504, 0.057, 0.8473], ["O", 0.9724, 0.3063, 0.6833], ["O", 0.3001, 0.0586, 0.7855], ["Si", 0.4504, 0.6061, 0.8631], ["O", 0.335, 0.6673, 0.9637], ["O", 0.1126, 0.7799, 0.8077], ["La", 0.617, 0.5422, 0.7289], ["O", 0.633, 0.9406, 0.9038], ["O", 0.8778, 0.7644, 0.7249], ["La", 0.8673, 0.0629, 0.6547], ["O", 0.8561, 0.1912, 0.9659], ["O", 0.5422, 0.2627, 0.8257], ["O", 0.2462, 0.9515, 0.8629], ["O", 0.827, 0.6727, 0.9675], ["La", 0.6751, 0.4914, 0.8549], ["La", 0.6741, 0.1592, 0.9222], ["La", 0.1101, 0.6773, 0.8528], ["O", 0.1682, 0.2443, 0.8132], ["O", 0.6272, 0.7022, 0.8583], ["O", 0.8264, 0.6565, 0.6273], ["O", 0.4018, 0.8986, 0.8083], ["O", 0.3092, 0.2035, 0.8893], ["O", 0.5119, 0.9903, 0.6237], ["La", 0.9635, 0.1099, 0.7921], ["O", 0.536, 0.5361, 0.9661], ["La", 0.3819, 0.0666, 0.7337], ["La", 0.7492, 0.3526, 0.7837], ["O", 0.85, 0.4551, 0.8307], ["O", 0.1512, 0.3114, 0.624], ["La", 0.8017, 0.8827, 0.886], ["O", 0.3053, 0.1422, 0.9634], ["O", 0.7378, 0.2233, 0.8674], ["O", 0.3171, 0.1885, 0.6252], ["O", 0.4083, 0.4684, 0.8414], ["La", 0.5782, 0.6032, 0.6496], ["La", 0.5404, 0.871, 0.77], ["O", 0.995, 0.9895, 0.6241], ["O", 0.2658, 0.8318, 0.759], ["La", 0.8059, 0.4201, 0.6615], ["Si", 0.1604, 0.9904, 0.9518], ["O", 0.6118, 0.1198, 0.7591], ["O", 0.5141, 0.0003, 0.9626], ["O", 0.8278, 0.1928, 0.6234], ["O", 0.0279, 0.4015, 0.8553], ["O", 0.703, 0.6652, 0.9207], ["O", 0.0014, 0.4836, 0.9665], ["O", 0.8504, 0.4418, 0.7379], ["Si", 0.4229, 0.6986, 0.7167], ["Si", 0.9978, 0.339, 0.9519], ["O", 0.1462, 0.9707, 0.9175], ["O", 0.0198, 0.9945, 0.965], ["O", 0.8712, 0.0051, 0.7054], ["O", 0.6258, 0.4709, 0.7767], ["O", 0.3681, 0.7002, 0.862], ["La", 0.3912, 0.3114, 0.7951], ["O", 0.3375, 0.3937, 0.6649], ["O", 0.0627, 0.0331, 0.7441], ["O", 0.6255, 0.1966, 0.6892]]}, "structure_after_r2scan": {"lattice_angstrom": [[9.228, 5.328, 0.0], [-9.228, 5.328, 0.0], [0.0, 0.0, 46.507]], "sites_fractional": [["Si", 0.0009, 0.5003, 0.5904], ["Si", 0.1692, 0.8352, 0.5913], ["Si", 0.9949, 0.994, 0.5896], ["Si", 0.1577, 0.3251, 0.588], ["Si", 0.3365, 0.6665, 0.5907], ["Si", 0.3268, 0.1674, 0.5886], ["Si", 0.4973, 0.4985, 0.5802], ["Si", 0.6678, 0.8387, 0.5914], ["Si", 0.5013, 0.9973, 0.5892], ["Si", 0.6615, 0.3292, 0.5902], ["Si", 0.8346, 0.6629, 0.5921], ["Si", 0.8295, 0.1715, 0.589], ["C", 0.1692, 0.668, 0.5771], ["C", 0.3338, 0.003, 0.5767], ["C", 0.1614, 0.1623, 0.575], ["C", 0.3279, 0.4951, 0.5756], ["C", 0.5002, 0.8308, 0.5758], ["C", 0.4964, 0.3309, 0.5751], ["C", 0.667, 0.6673, 0.5773], ["C", 0.832, 0.0019, 0.5763], ["C", 0.6629, 0.1664, 0.5751], ["C", 0.831, 0.497, 0.577], ["C", 0.9984, 0.8292, 0.5767], ["C", 0.9991, 0.3345, 0.5753], ["Si", 0.1673, 0.6676, 0.5362], ["Si", 0.3329, 0.0002, 0.5358], ["Si", 0.1649, 0.1649, 0.5349], ["Si", 0.3314, 0.4992, 0.5343], ["Si", 0.5002, 0.8333, 0.5356], ["Si", 0.4995, 0.3318, 0.5341], ["Si", 0.6678, 0.6678, 0.535], ["Si", 0.8326, 0.0006, 0.5357], ["Si", 0.6664, 0.1668, 0.5352], ["Si", 0.8336, 0.4995, 0.5361], ["Si", 0.9999, 0.8318, 0.536], ["Si", 0.9994, 0.3333, 0.5352], ["C", 0.1667, 0.5, 0.5217], ["C", 0.3333, 0.8333, 0.5217], ["C", 0.1667, 1.0, 0.5217], ["C", 0.3333, 0.3333, 0.5217], ["C", 0.5, 0.6667, 0.5217], ["C", 0.5, 0.1667, 0.5217], ["C", 0.6667, 0.5, 0.5217], ["C", 0.8333, 0.8333, 0.5217], ["C", 0.6667, 1.0, 0.5217], ["C", 0.8333, 0.3333, 0.5217], ["C", 0.0, 0.6667, 0.5217], ["C", 0.0, 0.1667, 0.5217], ["Si", 0.1667, 0.5, 0.481], ["Si", 0.3333, 0.8333, 0.481], ["Si", 0.1667, 1.0, 0.481], ["Si", 0.3333, 0.3333, 0.481], ["Si", 0.5, 0.6667, 0.481], ["Si", 0.5, 0.1667, 0.481], ["Si", 0.6667, 0.5, 0.481], ["Si", 0.8333, 0.8333, 0.481], ["Si", 0.6667, 1.0, 0.481], ["Si", 0.8333, 0.3333, 0.481], ["Si", 0.0, 0.6667, 0.481], ["Si", 0.0, 0.1667, 0.481], ["C", 0.1667, 0.6667, 0.4674], ["C", 0.3333, 0.0, 0.4674], ["C", 0.1667, 0.1667, 0.4674], ["C", 0.3333, 0.5, 0.4674], ["C", 0.5, 0.8333, 0.4674], ["C", 0.5, 0.3333, 0.4674], ["C", 0.6667, 0.6667, 0.4674], ["C", 0.8333, 0.0, 0.4674], ["C", 0.6667, 0.1667, 0.4674], ["C", 0.8333, 0.5, 0.4674], ["C", 0.0, 0.8333, 0.4674], ["C", 0.0, 0.3333, 0.4674], ["Si", 0.1667, 0.6667, 0.4268], ["Si", 0.3333, 0.0, 0.4268], ["Si", 0.1667, 0.1667, 0.4268], ["Si", 0.3333, 0.5, 0.4268], ["Si", 0.5, 0.8333, 0.4268], ["Si", 0.5, 0.3333, 0.4268], ["Si", 0.6667, 0.6667, 0.4268], ["Si", 0.8333, 0.0, 0.4268], ["Si", 0.6667, 0.1667, 0.4268], ["Si", 0.8333, 0.5, 0.4268], ["Si", 0.0, 0.8333, 0.4268], ["Si", 0.0, 0.3333, 0.4268], ["C", 1.0, 0.5, 0.4134], ["C", 0.1667, 0.8333, 0.4134], ["C", 0.0, 0.0, 0.4134], ["C", 0.1667, 0.3333, 0.4134], ["C", 0.3333, 0.6667, 0.4134], ["C", 0.3333, 0.1667, 0.4134], ["C", 0.5, 0.5, 0.4134], ["C", 0.6667, 0.8333, 0.4134], ["C", 0.5, 1.0, 0.4134], ["C", 0.6667, 0.3333, 0.4134], ["C", 0.8333, 0.6667, 0.4134], ["C", 0.8333, 0.1667, 0.4134], ["Si", 1.0, 0.5, 0.3727], ["Si", 0.1667, 0.8333, 0.3727], ["Si", 0.0, 0.0, 0.3727], ["Si", 0.1667, 0.3333, 0.3727], ["Si", 0.3333, 0.6667, 0.3727], ["Si", 0.3333, 0.1667, 0.3727], ["Si", 0.5, 0.5, 0.3727], ["Si", 0.6667, 0.8333, 0.3727], ["Si", 0.5, 1.0, 0.3727], ["Si", 0.6667, 0.3333, 0.3727], ["Si", 0.8333, 0.6667, 0.3727], ["Si", 0.8333, 0.1667, 0.3727], ["C", 0.1667, 0.6667, 0.3591], ["C", 0.3333, 0.0, 0.3591], ["C", 0.1667, 0.1667, 0.3591], ["C", 0.3333, 0.5, 0.3591], ["C", 0.5, 0.8333, 0.3591], ["C", 0.5, 0.3333, 0.3591], ["C", 0.6667, 0.6667, 0.3591], ["C", 0.8333, 0.0, 0.3591], ["C", 0.6667, 0.1667, 0.3591], ["C", 0.8333, 0.5, 0.3591], ["C", 0.0, 0.8333, 0.3591], ["C", 0.0, 0.3333, 0.3591], ["H", 0.1667, 0.6667, 0.3361], ["H", 0.3333, 0.0, 0.3361], ["H", 0.1667, 0.1667, 0.3361], ["H", 0.3333, 0.5, 0.3361], ["H", 0.5, 0.8333, 0.3361], ["H", 0.5, 0.3333, 0.3361], ["H", 0.6667, 0.6667, 0.3361], ["H", 0.8333, 0.0, 0.3361], ["H", 0.6667, 0.1667, 0.3361], ["H", 0.8333, 0.5, 0.3361], ["H", 0.0, 0.8333, 0.3361], ["H", 0.0, 0.3333, 0.3361], ["Si", 0.0014, 0.5004, 0.0017], ["Si", 0.1683, 0.8342, 0.001], ["Si", 0.0012, 0.9996, 0.0005], ["Si", 0.1655, 0.3346, 0.0], ["Si", 0.3358, 0.6684, 0.9976], ["Si", 0.3316, 0.1639, 0.9996], ["Si", 0.5048, 0.5055, 0.0009], ["Si", 0.6677, 0.8341, 0.001], ["Si", 0.5048, 0.9995, 0.9966], ["Si", 0.6663, 0.3323, 0.9968], ["Si", 0.8358, 0.6676, 0.0027], ["Si", 0.8348, 0.1698, 0.0011], ["C", 0.1687, 0.6681, 0.013], ["C", 0.3369, 0.0009, 0.0127], ["C", 0.1672, 0.1681, 0.0131], ["C", 0.3345, 0.5004, 0.0124], ["C", 0.5012, 0.8336, 0.0128], ["C", 0.4993, 0.3332, 0.0116], ["C", 0.6692, 0.6686, 0.0152], ["C", 0.8353, 0.0017, 0.0129], ["C", 0.6671, 0.1677, 0.0125], ["C", 0.833, 0.4987, 0.0132], ["C", 0.0019, 0.8346, 0.0145], ["C", 0.0017, 0.3345, 0.0149], ["Si", 0.1675, 0.6673, 0.0539], ["Si", 0.3347, 0.0002, 0.0536], ["Si", 0.1669, 0.1671, 0.054], ["Si", 0.3334, 0.5001, 0.0536], ["Si", 0.4999, 0.8335, 0.0535], ["Si", 0.4996, 0.3327, 0.0534], ["Si", 0.6666, 0.6669, 0.055], ["Si", 0.8335, 0.0003, 0.0541], ["Si", 0.6662, 0.1667, 0.0533], ["Si", 0.8327, 0.4989, 0.054], ["Si", 0.0004, 0.8336, 0.0547], ["Si", 0.0002, 0.3334, 0.0548], ["C", 0.1667, 0.5, 0.0676], ["C", 0.3333, 0.8333, 0.0676], ["C", 0.1667, 1.0, 0.0676], ["C", 0.3333, 0.3333, 0.0676], ["C", 0.5, 0.6667, 0.0676], ["C", 0.5, 0.1667, 0.0676], ["C", 0.6667, 0.5, 0.0676], ["C", 0.8333, 0.8333, 0.0676], ["C", 0.6667, 1.0, 0.0676], ["C", 0.8333, 0.3333, 0.0676], ["C", 0.0, 0.6667, 0.0676], ["C", 0.0, 0.1667, 0.0676], ["Si", 0.1667, 0.5, 0.1083], ["Si", 0.3333, 0.8333, 0.1083], ["Si", 0.1667, 1.0, 0.1083], ["Si", 0.3333, 0.3333, 0.1083], ["Si", 0.5, 0.6667, 0.1083], ["Si", 0.5, 0.1667, 0.1083], ["Si", 0.6667, 0.5, 0.1083], ["Si", 0.8333, 0.8333, 0.1083], ["Si", 0.6667, 1.0, 0.1083], ["Si", 0.8333, 0.3333, 0.1083], ["Si", 0.0, 0.6667, 0.1083], ["Si", 0.0, 0.1667, 0.1083], ["C", 0.1667, 0.6667, 0.1218], ["C", 0.3333, 0.0, 0.1218], ["C", 0.1667, 0.1667, 0.1218], ["C", 0.3333, 0.5, 0.1218], ["C", 0.5, 0.8333, 0.1218], ["C", 0.5, 0.3333, 0.1218], ["C", 0.6667, 0.6667, 0.1218], ["C", 0.8333, 0.0, 0.1218], ["C", 0.6667, 0.1667, 0.1218], ["C", 0.8333, 0.5, 0.1218], ["C", 0.0, 0.8333, 0.1218], ["C", 0.0, 0.3333, 0.1218], ["Si", 0.1667, 0.6667, 0.1624], ["Si", 0.3333, 0.0, 0.1624], ["Si", 0.1667, 0.1667, 0.1624], ["Si", 0.3333, 0.5, 0.1624], ["Si", 0.5, 0.8333, 0.1624], ["Si", 0.5, 0.3333, 0.1624], ["Si", 0.6667, 0.6667, 0.1624], ["Si", 0.8333, 0.0, 0.1624], ["Si", 0.6667, 0.1667, 0.1624], ["Si", 0.8333, 0.5, 0.1624], ["Si", 0.0, 0.8333, 0.1624], ["Si", 0.0, 0.3333, 0.1624], ["C", 1.0, 0.5, 0.1758], ["C", 0.1667, 0.8333, 0.1758], ["C", 0.0, 0.0, 0.1758], ["C", 0.1667, 0.3333, 0.1758], ["C", 0.3333, 0.6667, 0.1758], ["C", 0.3333, 0.1667, 0.1758], ["C", 0.5, 0.5, 0.1758], ["C", 0.6667, 0.8333, 0.1758], ["C", 0.5, 1.0, 0.1758], ["C", 0.6667, 0.3333, 0.1758], ["C", 0.8333, 0.6667, 0.1758], ["C", 0.8333, 0.1667, 0.1758], ["Si", 1.0, 0.5, 0.2166], ["Si", 0.1667, 0.8333, 0.2166], ["Si", 0.0, 0.0, 0.2166], ["Si", 0.1667, 0.3333, 0.2166], ["Si", 0.3333, 0.6667, 0.2166], ["Si", 0.3333, 0.1667, 0.2166], ["Si", 0.5, 0.5, 0.2166], ["Si", 0.6667, 0.8333, 0.2166], ["Si", 0.5, 1.0, 0.2166], ["Si", 0.6667, 0.3333, 0.2166], ["Si", 0.8333, 0.6667, 0.2166], ["Si", 0.8333, 0.1667, 0.2166], ["C", 0.1667, 0.6667, 0.2301], ["C", 0.3333, 0.0, 0.2301], ["C", 0.1667, 0.1667, 0.2301], ["C", 0.3333, 0.5, 0.2301], ["C", 0.5, 0.8333, 0.2301], ["C", 0.5, 0.3333, 0.2301], ["C", 0.6667, 0.6667, 0.2301], ["C", 0.8333, 0.0, 0.2301], ["C", 0.6667, 0.1667, 0.2301], ["C", 0.8333, 0.5, 0.2301], ["C", 0.0, 0.8333, 0.2301], ["C", 0.0, 0.3333, 0.2301], ["H", 0.1667, 0.6667, 0.2531], ["H", 0.3333, 0.0, 0.2531], ["H", 0.1667, 0.1667, 0.2531], ["H", 0.3333, 0.5, 0.2531], ["H", 0.5, 0.8333, 0.2531], ["H", 0.5, 0.3333, 0.2531], ["H", 0.6667, 0.6667, 0.2531], ["H", 0.8333, 0.0, 0.2531], ["H", 0.6667, 0.1667, 0.2531], ["H", 0.8333, 0.5, 0.2531], ["H", 0.0, 0.8333, 0.2531], ["H", 0.0, 0.3333, 0.2531], ["La", 0.1774, 0.5309, 0.6608], ["O", 0.1346, 0.1364, 0.6694], ["O", 0.631, 0.3204, 0.6245], ["O", 0.1826, 0.8506, 0.6261], ["Si", 0.6894, 0.6838, 0.9531], ["O", 0.6799, 0.5201, 0.6821], ["O", 0.3493, 0.6452, 0.6248], ["Si", 0.865, 0.3145, 0.8436], ["O", 0.6609, 0.3331, 0.9621], ["O", 0.0048, 0.4998, 0.6251], ["O", 0.4942, 0.8777, 0.7209], ["O", 0.957, 0.338, 0.9194], ["Si", 0.2783, 0.0355, 0.8929], ["O", 0.0255, 0.6286, 0.6805], ["La", 0.7883, 0.1804, 0.7217], ["O", 0.2539, 0.9528, 0.6913], ["La", 0.0406, 0.8434, 0.663], ["O", 0.3786, 0.2916, 0.7379], ["O", 0.9561, 0.059, 0.853], ["O", 0.7895, 0.9113, 0.7587], ["La", 0.4701, 0.3682, 0.9238], ["O", 0.1604, 0.8484, 0.9653], ["O", 0.6643, 0.3935, 0.9026], ["La", 0.1661, 0.2809, 0.8602], ["O", 0.1413, 0.3328, 0.9643], ["O", 0.8172, 0.1989, 0.8165], ["La", 0.9227, 0.5878, 0.9202], ["O", 0.1528, 0.6875, 0.9048], ["O", 0.6817, 0.8394, 0.6262], ["La", 0.0563, 0.6516, 0.7289], ["O", 0.6811, 0.8214, 0.9657], ["La", 0.1528, 0.2525, 0.7195], ["O", 0.9877, 0.2447, 0.7532], ["Si", 0.9035, 0.9196, 0.7334], ["O", 0.2572, 0.609, 0.7098], ["O", 0.9032, 0.656, 0.8753], ["La", 0.4412, 0.0819, 0.6569], ["O", 0.4689, 0.6481, 0.7463], ["La", 0.3874, 0.7765, 0.9189], ["O", 0.4158, 0.5183, 0.8951], ["Si", 0.2617, 0.8866, 0.7923], ["O", 0.4261, 0.0488, 0.9061], ["Si", 0.2361, 0.2535, 0.6457], ["O", 0.5233, 0.6761, 0.6915], ["La", 0.5121, 0.0576, 0.8477], ["O", 0.9767, 0.3038, 0.6829], ["O", 0.3002, 0.0531, 0.7862], ["Si", 0.454, 0.6015, 0.8633], ["O", 0.3348, 0.6661, 0.9634], ["O", 0.1148, 0.7739, 0.8079], ["La", 0.6241, 0.5439, 0.7297], ["O", 0.6382, 0.9494, 0.9013], ["O", 0.8843, 0.7617, 0.7251], ["La", 0.8732, 0.0691, 0.6553], ["O", 0.8566, 0.1912, 0.9657], ["O", 0.5458, 0.2614, 0.8261], ["O", 0.2518, 0.9486, 0.8633], ["O", 0.8264, 0.6731, 0.9672], ["La", 0.6805, 0.4861, 0.8556], ["La", 0.6787, 0.166, 0.9224], ["La", 0.1177, 0.6748, 0.8528], ["O", 0.1719, 0.2506, 0.8112], ["O", 0.6307, 0.7005, 0.8581], ["O", 0.8271, 0.6572, 0.6271], ["O", 0.4049, 0.8949, 0.809], ["O", 0.3027, 0.198, 0.8895], ["O", 0.5076, 0.9877, 0.6234], ["La", 0.959, 0.0997, 0.7948], ["O", 0.5381, 0.5375, 0.9654], ["La", 0.3719, 0.0616, 0.7347], ["La", 0.7533, 0.3502, 0.7833], ["O", 0.8577, 0.4553, 0.8298], ["O", 0.1483, 0.3069, 0.6238], ["La", 0.8051, 0.8891, 0.8838], ["O", 0.3037, 0.1408, 0.9632], ["O", 0.7413, 0.2338, 0.8681], ["O", 0.3199, 0.1904, 0.6247], ["O", 0.4109, 0.4684, 0.8403], ["La", 0.5814, 0.605, 0.6504], ["La", 0.5427, 0.8717, 0.7699], ["O", 0.9953, 0.9906, 0.6243], ["O", 0.2704, 0.8281, 0.7596], ["La", 0.8066, 0.4167, 0.6617], ["Si", 0.1584, 0.9891, 0.9517], ["O", 0.6095, 0.1193, 0.7587], ["O", 0.5151, 0.9977, 0.9622], ["O", 0.8264, 0.191, 0.6233], ["O", 0.0313, 0.3952, 0.8545], ["O", 0.7103, 0.6778, 0.9199], ["O", 0.0006, 0.4822, 0.9663], ["O", 0.8495, 0.4377, 0.7369], ["Si", 0.4319, 0.7044, 0.7159], ["Si", 0.9991, 0.3385, 0.9518], ["O", 0.1433, 0.966, 0.9175], ["O", 0.019, 0.9946, 0.9649], ["O", 0.8778, 0.9999, 0.7053], ["O", 0.6305, 0.4698, 0.7765], ["O", 0.3711, 0.6948, 0.8632], ["La", 0.3959, 0.3098, 0.7949], ["O", 0.3445, 0.3994, 0.6624], ["O", 0.0709, 0.0289, 0.7439], ["O", 0.6355, 0.192, 0.6863]]}, "definitions": "The barrier for holes is the channel's valence edge less the insulator's, and that for electrons is the insulator's conduction edge less the channel's. By our own rule, the glass's valence edge passes over one filled level for every 20 anions, which in oxides usually puts it 0.2 to 0.7 eV under the highest, and with nitrogen can put it further. Its conduction edge passes over up to as many empty levels that are spread over fewer than ten atoms.", "run_times": ["r²SCAN and HSE06 on the channel's crystal (8 atoms): 8 s on 16 vCPUs (Intel Xeon).", "melt, quench and vibrations of the glass with PET-MAD, 6 runs (98 atoms): 1,743 to 2,119 s each on 4 vCPUs (AMD EPYC).", "r²SCAN relaxation of the glass in the DFT code, 6 runs (98 atoms): 202 to 848 s each on 16 vCPUs (AMD EPYC, Intel Xeon).", "levels of the glass in the DFT code, once with HSE06 and twice with dielectric-dependent PBE0, 6 runs (98 atoms): 207 to 514 s each on 16 vCPUs (AMD EPYC).", "melt and quench of the insulator on the channel with PET-MAD, 10 runs (270 atoms): 756 to 2,192 s each on 16 vCPUs (AMD EPYC, Intel Xeon).", "r²SCAN relaxation of the stack in the DFT code, 10 runs (366 atoms): 169 to 411 s each on 16 vCPUs (AMD EPYC, Intel Xeon)."]}